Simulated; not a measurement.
{"formula": "BiVO4", "space_group": "I4_1/a", "property": "relaxed structure and ground state", "method": {"name": "r²SCAN", "program": "dft", "spin_orbit_shift_from": {"band gap": "r²SCAN+SOC", "formation energy": "r²SCAN+SOC"}, "in_general": "The crystal is relaxed with density functional theory in a plane-wave PAW code, using r²SCAN, a meta-GGA functional, with spin. DFT starts from a learned potential's guess (PET-MAD or PET-OMat) where that lies near the starting structure, and from the starting structure too where the guess goes far. A few collinear magnetic orders are tried wherever a moment survives, and the relaxation keeps the starting symmetry unless such an order lowers it. All this is at 0 K, for perfectly ordered crystals, without zero-point energy, spin–orbit coupling, a Hubbard U or long-range dispersion forces."}, "values": {"volume_Å3_per_atom": 12.7, "density_g_per_cm3": 7.06, "formation_energy_eV_per_atom": -2.116, "cohesive_energy_eV_per_atom": 5.17, "band_gap_eV": 2.42, "least_direct_gap_eV": 2.49, "formation_energy_with_spin_orbit_eV_per_atom": -2.022, "band_gap_with_spin_orbit_eV": 2.28, "magnetic_order": "none"}, "structure": {"origin_choice": 2, "cell": {"a": 5.121, "c": 11.624}, "sites": [["Bi", "4a", 0, 0.25, 0.125], ["V", "4b", 0, 0.25, 0.625], ["O", "16f", 0.1391, -0.001, 0.2963]], "relaxed_in": "r²SCAN", "starting_structure": "a calculated one from the Materials Project", "before_relaxation": {"space_group": "I4_1/a", "origin_choice": 2, "cell": {"a": 5.122, "c": 11.592}, "sites": [["Bi", "4a", 0, 0.25, 0.125], ["V", "4b", 0, 0.25, 0.625], ["O", "16f", 0.141, 0, 0.2959]]}}, "measured": ["Measured at 295 K, in space group C2/c: a = 7.247 Å, b = 11.697 Å, c = 5.090 Å and β = 134.22° (Sleight et al., Materials Research Bulletin, 1979; COD 9013437). The relaxed volume is 1.4% smaller. The relaxed crystal is more symmetric than the measured one: its cell's shape differs by strains of up to 1.1%, and its atoms are displaced by up to 0.10 Å."], "notes_on_the_results": {"notes": ["Relaxed BiVO₄: space group I4_1/a, 12 atoms in the primitive cell, 12.70 Å³ per atom, 7.06 g/cm³", "Neighbours: Bi has 8 O (4 at 2.43 and 4 at 2.47 Å) [BiO₈ triangular dodecahedron]. V has 4 O at 1.72 Å [VO₄ tetrahedron, angles 106 to 116°]. O has 1 V at 1.72 Å and 2 Bi at 2.43 and 2.47 Å. The shortest Bi–V distance is 3.62 Å, Bi–Bi 3.87 Å and V–V 3.87 Å.", "Formation energy: −2.116 eV per atom, from rhombohedral Bi (space group R-3m), bcc V (space group Im-3m) and O₂ molecules.", "Magnetism: no moments survive from a start with parallel spins.", "Band gap (r²SCAN): 2.42 eV, indirect, from a point near k = (0.32, 0.35, 0) to a point near k = (0.09, 0.5, 0). The least direct gap is 2.49 eV, at a point near k = (0.11, 0.46, 0). Here k is in the reciprocal axes of the conventional cell.", "Band gap in r²SCAN, with spin–orbit coupling: 2.28 eV, against 2.42 eV without it. With it the least direct gap is 2.35 eV.", "In r²SCAN the coupling raises the formation energy by 0.094 eV per atom, to −2.022."]}, "run_times": {"this_calculation": ["The learned potential PET-OMat, first guess at the structure, which DFT may not use (12 atoms): 10 s on 4 vCPUs (AMD EPYC).", "r²SCAN single point, 3 runs (12 atoms): from 5 s (36 k-points) to 12 s (75 k-points, spin-polarised) on 4 vCPUs (AMD EPYC), summing to 27 s.", "r²SCAN relaxation (12 atoms, 75 k-points, 6 steps): 12 s on 4 vCPUs (AMD EPYC).", "r²SCAN single point with band energies, 3 runs (12 atoms, 75 k-points): from 13 s (bands at 82 k-points) to 17 s (bands at 58 k-points) on 4 vCPUs, summing to 44 s.", "r²SCAN+SOC single point with band energies, 2 runs (12 atoms, 36 k-points): 6 s (bands at 13 k-points) and 7 s (with a search for the band edges over many further k-points) on 16 vCPUs (Intel Xeon).", "Together these used 9.7 vCPU-minutes."]}}